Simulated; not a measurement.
{"series": "A surface atom hands back one end group and leaves with two (the surface: Ge(111), with one H on each top Ge atom; the site: 1; the atom's end groups: H₂X; the atom's bonds to the solid: 1; the added atom: Ge; the group that moves: X)", "what_changes": "the halogen X", "about": "These values are gathered from the members' own records, and the series may have further members that aren't given here. A pair of members is compared in the methods that have both. The methods disagree on it if two put it in opposite orders, each by more than any stated margin, and it's otherwise too close to tell if one is within that margin. Signs are counted likewise. A percentage is null where the mean size is within the margin. Agreement between methods doesn't show that they're right.", "quantities": [{"quantity": "the largest rise on the whole way from the reactants to the products, any desorption included, in eV", "methods_and_checks": ["Plane-wave PAW DFT on slabs in VASP 6.6.1, with no zero-point terms. A learned potential proposed the structures, r²SCAN+rVV10 converged them, and any other method is a single point on those. Against seven measured activation energies of eliminations from silanes, halodisilanes and germanes in the gas, r²SCAN+rVV10 with zero-point terms was off by 0.18 eV on average (8%), and missed our mark on the changes between like reactions (0.28 eV off, or about 100% of their mean size). On those molecules ωB97M-V (7%) and CCSD(T) (5%) met our marks. Taking SiF₂, SiCl₂, GeCl₂ or GeBr₂ out of a whole dimer on a perfect (100) terrace needed about twice the energy that their measured desorption temperatures imply (2.1 eV or 93% more, for an assumed prefactor of 10¹⁴ per second), which missed our mark, so a real face probably loses them by another route. These checks, and any counts of repeated searches, are from calculations in our DFT code, another code. The quickest 26 of 28 steps that were searched afresh in both codes had the same sort of outcome, though in one a search found only a part of the path. Their r²SCAN+rVV10 barriers and other energies differed by a mean 0.018 eV (under 2%), and by at most 0.05 eV but for two reaction energies (0.13 and 0.28 eV), whose searches probably found different products. The other 2 weren't compared. RPBE has no dispersion term, so can put a state that dispersion binds, as it does a large adsorbed molecule, far too high. The methods' agreement is therefore also counted without it. A value “on a cluster” is a hybrid's on the slab, corrected to the named method on a cluster that is cut from it, and so isn't independent of that hybrid's."], "members": [{"member": "F", "r²SCAN+rVV10": 2.4, "CCSD(T) on a cluster": 2.35, "HSE06-D3(BJ)": 2.47, "rev-vdW-DF2": 2.17, "RPBE": 1.74, "ωB97M-V on a cluster": 2.23}, {"member": "Cl", "r²SCAN+rVV10": 2.29, "CCSD(T) on a cluster": 2.23, "HSE06-D3(BJ)": 2.35, "rev-vdW-DF2": 2.04, "RPBE": 1.64, "ωB97M-V on a cluster": 2.12}], "agreement": {"margin": 0.03, "all methods but CCSD(T) on a cluster and RPBE and ωB97M-V on a cluster": {"on_each_member's_sign": {"agree": 2, "disagree": 0}, "on_each_pair's_order": {"agree": 1, "disagree": 0}}, "all methods": {"on_each_member's_sign": {"agree": 2, "disagree": 0}, "on_each_pair's_order": {"agree": 1, "disagree": 0}}, "HSE06-D3(BJ) against r²SCAN+rVV10": {"on_each_member's_sign": {"agree": 2, "disagree": 0}, "on_each_pair's_order": {"agree": 1, "disagree": 0}, "mean_difference": 0.065, "mean_absolute_difference_as_percent_of_the_mean_size": 2.8, "mean_absolute_difference_in_changes_between_members_as_percent_of_their_mean_size": 9.1}, "rev-vdW-DF2 against r²SCAN+rVV10": {"on_each_member's_sign": {"agree": 2, "disagree": 0}, "on_each_pair's_order": {"agree": 1, "disagree": 0}, "mean_difference": -0.24, "mean_absolute_difference_as_percent_of_the_mean_size": 10.2, "mean_absolute_difference_in_changes_between_members_as_percent_of_their_mean_size": 18.2}, "CCSD(T) on a cluster against r²SCAN+rVV10": {"on_each_member's_sign": {"agree": 2, "disagree": 0}, "on_each_pair's_order": {"agree": 1, "disagree": 0}, "mean_difference": -0.055, "mean_absolute_difference_as_percent_of_the_mean_size": 2.3, "mean_absolute_difference_in_changes_between_members_as_percent_of_their_mean_size": 9.1}, "RPBE against r²SCAN+rVV10": {"on_each_member's_sign": {"agree": 2, "disagree": 0}, "on_each_pair's_order": {"agree": 1, "disagree": 0}, "mean_difference": -0.655, "mean_absolute_difference_as_percent_of_the_mean_size": 27.9, "mean_absolute_difference_in_changes_between_members_as_percent_of_their_mean_size": 9.1}, "ωB97M-V on a cluster against r²SCAN+rVV10": {"on_each_member's_sign": {"agree": 2, "disagree": 0}, "on_each_pair's_order": {"agree": 1, "disagree": 0}, "mean_difference": -0.17, "mean_absolute_difference_as_percent_of_the_mean_size": 7.2, "mean_absolute_difference_in_changes_between_members_as_percent_of_their_mean_size": 0.0}}}, {"quantity": "the reaction energy, in eV", "methods_and_checks": ["Plane-wave PAW DFT on slabs in VASP 6.6.1, with no zero-point terms. A learned potential proposed the structures, r²SCAN+rVV10 converged them, and any other method is a single point on those. Against seven measured activation energies of eliminations from silanes, halodisilanes and germanes in the gas, r²SCAN+rVV10 with zero-point terms was off by 0.18 eV on average (8%), and missed our mark on the changes between like reactions (0.28 eV off, or about 100% of their mean size). On those molecules ωB97M-V (7%) and CCSD(T) (5%) met our marks. Taking SiF₂, SiCl₂, GeCl₂ or GeBr₂ out of a whole dimer on a perfect (100) terrace needed about twice the energy that their measured desorption temperatures imply (2.1 eV or 93% more, for an assumed prefactor of 10¹⁴ per second), which missed our mark, so a real face probably loses them by another route. These checks, and any counts of repeated searches, are from calculations in our DFT code, another code. The quickest 26 of 28 steps that were searched afresh in both codes had the same sort of outcome, though in one a search found only a part of the path. Their r²SCAN+rVV10 barriers and other energies differed by a mean 0.018 eV (under 2%), and by at most 0.05 eV but for two reaction energies (0.13 and 0.28 eV), whose searches probably found different products. The other 2 weren't compared. RPBE has no dispersion term, so can put a state that dispersion binds, as it does a large adsorbed molecule, far too high. The methods' agreement is therefore also counted without it. A value “on a cluster” is a hybrid's on the slab, corrected to the named method on a cluster that is cut from it, and so isn't independent of that hybrid's."], "members": [{"member": "F", "r²SCAN+rVV10": 2.4, "CCSD(T) on a cluster": 2.35, "HSE06-D3(BJ)": 2.47, "rev-vdW-DF2": 2.17, "RPBE": 1.74, "ωB97M-V on a cluster": 2.23}, {"member": "Cl", "r²SCAN+rVV10": 2.29, "CCSD(T) on a cluster": 2.23, "HSE06-D3(BJ)": 2.35, "rev-vdW-DF2": 2.04, "RPBE": 1.64, "ωB97M-V on a cluster": 2.12}], "agreement": {"margin": 0.03, "all methods but CCSD(T) on a cluster and RPBE and ωB97M-V on a cluster": {"on_each_member's_sign": {"agree": 2, "disagree": 0}, "on_each_pair's_order": {"agree": 1, "disagree": 0}}, "all methods": {"on_each_member's_sign": {"agree": 2, "disagree": 0}, "on_each_pair's_order": {"agree": 1, "disagree": 0}}, "HSE06-D3(BJ) against r²SCAN+rVV10": {"on_each_member's_sign": {"agree": 2, "disagree": 0}, "on_each_pair's_order": {"agree": 1, "disagree": 0}, "mean_difference": 0.065, "mean_absolute_difference_as_percent_of_the_mean_size": 2.8, "mean_absolute_difference_in_changes_between_members_as_percent_of_their_mean_size": 9.1}, "rev-vdW-DF2 against r²SCAN+rVV10": {"on_each_member's_sign": {"agree": 2, "disagree": 0}, "on_each_pair's_order": {"agree": 1, "disagree": 0}, "mean_difference": -0.24, "mean_absolute_difference_as_percent_of_the_mean_size": 10.2, "mean_absolute_difference_in_changes_between_members_as_percent_of_their_mean_size": 18.2}, "CCSD(T) on a cluster against r²SCAN+rVV10": {"on_each_member's_sign": {"agree": 2, "disagree": 0}, "on_each_pair's_order": {"agree": 1, "disagree": 0}, "mean_difference": -0.055, "mean_absolute_difference_as_percent_of_the_mean_size": 2.3, "mean_absolute_difference_in_changes_between_members_as_percent_of_their_mean_size": 9.1}, "RPBE against r²SCAN+rVV10": {"on_each_member's_sign": {"agree": 2, "disagree": 0}, "on_each_pair's_order": {"agree": 1, "disagree": 0}, "mean_difference": -0.655, "mean_absolute_difference_as_percent_of_the_mean_size": 27.9, "mean_absolute_difference_in_changes_between_members_as_percent_of_their_mean_size": 9.1}, "ωB97M-V on a cluster against r²SCAN+rVV10": {"on_each_member's_sign": {"agree": 2, "disagree": 0}, "on_each_pair's_order": {"agree": 1, "disagree": 0}, "mean_difference": -0.17, "mean_absolute_difference_as_percent_of_the_mean_size": 7.2, "mean_absolute_difference_in_changes_between_members_as_percent_of_their_mean_size": 0.0}}}]}